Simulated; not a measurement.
{"formula": "Ag2HPO4", "space_group": "P3_112", "property": "quasiparticle band gap", "method": {"name": "G₀W₀ from r²SCAN with the DFT code's correction for the incomplete basis, without phonons or spin–orbit coupling, but for the values that name the coupling", "program": "The DFT code, with the basis correction from", "known_error": "In our tests on 29 compounds of Ag, G₀W₀ from r²SCAN with the basis correction and the self-energy's diagonal alone missed 16 measured band gaps by 0.2 eV on average (by 7% in the median) and by 0.4 at worst, and was too wide in 4 and too narrow in 12. It lay from 0.27 eV below to 0.70 eV above the 13 measured optical gaps, which excitons can lower, and differed from them by 9% in the median. Spin–orbit coupling was included in those tests."}, "notes": ["For the gap with spin–orbit coupling, each band edge is moved as the coupling moves it in r²SCAN.", "Excitons absorb light below this gap: by some tens of meV in a covalent semiconductor, by up to several tenths of an eV in an oxide, and by 1 to 4 eV where molecular ions or separate groups, such as NO₂⁻ or VO₄³⁻, hold them.", "Coordinates of k are in the reciprocal axes of the conventional cell."], "structure": {"cell": {"a": 6.319, "c": 8.628}, "sites": [["Ag", "3a", 0.0695, 0.9305, "1/3"], ["Ag", "3a", 0.8003, 0.1997, "1/3"], ["H", "3b", 0.352, 0.648, "5/6"], ["P", "3a", 0.4923, 0.5077, "1/3"], ["O", "6c", 0.1778, 0.4687, 0.8819], ["O", "6c", 0.4065, 0.1466, 0.7466]], "relaxed_in": "r²SCAN", "starting_structure": "a measured one from the Crystallography Open Database"}, "values": {"band_gap_eV": 3.84, "gap_type": "indirect", "valence_top_at": "near k = (0.67, −0.33, 0.33)", "conduction_bottom_at": "Γ", "least_direct_gap_eV": 4.03, "least_direct_gap_at": "Γ", "numerical_error_eV": 0.25, "quasiparticle_weight_at_valence_top": 0.77, "quasiparticle_weight_at_conduction_bottom": 0.82, "gap_between_the_same_states_in_r²SCAN_eV": 1.75, "gap_between_the_same_states_with_bare_exchange_eV": null, "band_gap_with_spin_orbit_eV": 3.8, "least_direct_gap_with_spin_orbit_eV": 3.99}, "ground_state": {"method": "r²SCAN", "program": "dft", "energy_above_hull_meV_per_atom": 4, "band_gap_eV": 1.75, "magnetic_order": "none"}, "notes_on_the_results": {"notes": ["On 24 k-points, with the screening and the empty bands cut off at 100 eV, G₀W₀'s gap is an unconverged 3.28 eV between the final edge states. Extrapolating the mesh, from 12 and 24 points, changes that by −0.01 eV. The DFT code's own correction for the incomplete basis, taken from two further runs on that finer mesh, one without it and one with it and with the program's own choice of bands and screening cutoff, changes it by +0.57 eV. An edge lies between the mesh's points, where the correction is interpolated. The numerical error is about ±0.25 eV, mostly from the basis. The basis's share of that error isn't measured for this crystal, but is taken as 40% of the correction, and at least 0.25 eV.", "An edge lies at a k-point that only the coarser mesh has, so the gap with bare exchange isn't given.", "G₀W₀ more than doubles r²SCAN's gap, so it depends more than usual on that start. In our tests on 14 such crystals (with an extrapolated basis), a start from HSE06 gave 0.1 to 1.3 eV more, with a median of 0.45.", "The compact d levels of Ag converge very slowly with the basis in GW, so where they form a band edge, the gap rests on the DFT code's correction for that basis, and may be off by a few tenths of an eV.", "As is usual, this G₀W₀ takes only the self-energy's diagonal, and linearises the quasiparticle equation. The weights Z are from the runs without the basis correction.", "The DFT code gives the quasiparticle levels and their correction for the basis, and our own scripts extrapolate them in k-points and interpolate them onto a denser mesh of k-points."]}, "run_times": {"this_property": ["G₀W₀@r²SCAN quasiparticle energies with their ground state (24 atoms, 12 k-points, 779 bands, 100 eV screening cutoff): 46 s on 4 vCPUs (AMD EPYC).", "G₀W₀@r²SCAN quasiparticle energies with their ground state (24 atoms, 24 k-points, 779 bands, 100 eV screening cutoff): 30 s on 16 vCPUs (AMD EPYC).", "r²SCAN single point with band energies (24 atoms, 48 k-points, bands at 6 k-points): 13 s on 4 vCPUs (AMD EPYC).", "G₀W₀@r²SCAN quasiparticle energies without the basis correction, with their ground state (24 atoms, 24 k-points, 779 bands, 100 eV screening cutoff): 4.1 min on 4 vCPUs (Intel Xeon).", "G₀W₀@r²SCAN quasiparticle energies with the basis correction, with their ground state (24 atoms, 24 k-points, 502 bands, 100 eV screening cutoff): 3.5 min on 4 vCPUs (Intel Xeon).", "r²SCAN+SOC single point with band energies (24 atoms, 48 k-points, with a search for the band edges over many further k-points): 21 s on 16 vCPUs (AMD EPYC).", "Together these used 48 vCPU-minutes."]}}